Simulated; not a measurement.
{"formula": "GeSi", "space_group": "F-43m", "property": "second-order optical susceptibility", "method": {"name": "r²SCAN perturbation theory to third order, for the electrons at low frequency with the ions held", "program": "The DFT code, with our own scripts for the figures over directions", "known_error": "In our tests on CdTe, ZnGeP₂, GaAs and ZnO, whose gaps in r²SCAN are under 1.5 eV, the largest entries were 1.2, 1.2, 1.35 and 3.2 times those measured with infrared light (ZnO's by Zu et al., arXiv:2304.14532), and a smaller entry was far rougher."}, "notes": ["The response has local fields but no excitons, and keeps r²SCAN's own gap, which is about 0.8 eV on its k-mesh, though a mesh can miss the band edges.", "d is half of χ⁽²⁾, in Voigt's notation with x, y and z along a, b and c. Symmetry, and Kleinman's at low frequency, gives the entries that aren't listed, and all change sign in the inverted crystal.", "A powder's d is Kurtz and Perry's root mean square over orientations, which ignores phase matching. The largest d is a size, without its sign.", "A direction in square brackets is a lattice vector's."], "structure": {"cell": {"a": 5.545}, "sites": [["Ge", "4a", 0, 0, 0], ["Si", "4c", 0.25, 0.25, 0.25]], "relaxed_in": "r²SCAN", "starting_structure": "a calculated one from the Materials Project"}, "values": {"powder_d_pm_per_V": 4.85, "largest_d_with_pump_and_harmonic_polarised_alike_pm_per_V": 6.62, "light_polarised_for_that_d": "along [111]", "d_pm_per_V": {"d14": -5.74}, "refractive_index": 3.597, "miller_ratio_pm_per_V": 0.003}, "ground_state": {"method": "r²SCAN", "program": "dft", "energy_above_hull_meV_per_atom": 13, "magnetic_order": "none"}, "notes_on_the_results": {"notes": ["Miller's ratio is the powder's d over the cube of the mean linear susceptibility. The run bounds its own numerical error at 0.01 pm/V in an entry of d.", "The remaining notes are on the crystal's structure and ground state.", "At its size, the gap in r²SCAN is typically 20 to 40% too narrow, by our tests, and can be under half the real one."]}, "run_times": {"this_property": ["r²SCAN DFPT Raman tensors and χ⁽²⁾ with their ground state (2 atoms, 6×6×6 k-mesh, 11×11×11 k-mesh for the density and further k-points of its own for the field's response): 17 s on 16 vCPUs (AMD EPYC)."]}}